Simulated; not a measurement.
{"formula": "CsCoInF6", "space_group": "Imma", "property": "magnetic ordering temperature, exchange couplings and magnons", "method": {"name": "r²SCAN+U (U = 2.3 eV on Co) fit to collinear orders' energies, with a classical Monte Carlo", "program": "The DFT code and UppASD 6.0.2", "known_error": "On oxides and fluorides with a U it was mostly too low, and came within a quarter of the measured ordering temperature for 7 of 9 in our first test but only 1 of 11 in a second, where it gave 0.1 to 2 times the measured one, and it was far too high for a ferromagnetic iodide."}, "notes": ["These values belong to the calculated collinear order, which may well not be the real one, and another order would have others.", "The couplings are from the energies of collinear orders, with the relaxed crystal held. 10 runs were made, in cells of up to 36 atoms. The k-meshes have 18 to 27 points.", "The magnons are from linear spin-wave theory without anisotropy.", "The Curie–Weiss temperature is much rougher than an ordering temperature, and can have the wrong sign where couplings compete.", "A coupling's neighbours are the number of such pairs that an atom of its first site has, on average.", "With the same couplings, quantum spins S would have mean-field and Curie–Weiss temperatures (S + 1)/S times as large as these classical ones.", "With a U the couplings and magnons may still be too strong. Classical spins order too low, which can hide that in the temperature.", "The remaining notes are on the crystal's structure and ground state.", "In our tests on five chlorides and bromides, the gap in r²SCAN with a U was up to 1.5 eV too narrow. We have tested no fluoride, whose gap may be several eV too narrow.", "r²SCAN+U can choose the wrong magnetic order, or give one to a crystal that really has none."], "values": {"neel_temperature_K": 8.8, "mean_field_temperature_K": 30, "curie_weiss_temperature_K": -29, "model_keeps_the_order": true, "magnon_bandwidth_meV": 5.1, "fastest_magnon_speed_km_per_s": 2.8, "slowest_magnon_speed_km_per_s": 0.66, "mean_spins_with_what_they_induce_μB": {"Co": 3.0}, "chief_couplings": [{"pair": "Co–Co", "distance_Å": 3.74, "neighbours": 2, "spins": "opposed", "J_meV": -3.61}, {"pair": "Co–Co", "distance_Å": 6.66, "neighbours": 4, "spins": "opposed", "J_meV": -0.09}, {"pair": "Co–Co", "distance_Å": 7.48, "neighbours": 2, "spins": "parallel", "J_meV": 0.02}]}, "structure": {"cell": {"a": 7.476, "b": 7.74, "c": 10.846}, "sites": [["Cs", "4e", 0, 0.25, 0.5926], ["Co", "4c", 0.25, 0.25, 0.25], ["In", "4a", 0, 0, 0], ["F", "4e", 0, 0.25, 0.31], ["F", "4e", 0, 0.25, 0.9215], ["F", "16j", 0.2038, 0.0618, 0.1195]], "relaxed_in": "r²SCAN+U (U = 2.3 eV on Co)", "starting_structure": "a calculated one from the Alexandria database"}, "ground_state": {"method": "r²SCAN+U", "program": "dft", "energy_above_hull_meV_per_atom": 0, "magnetic_order": "antiferromagnetic"}, "notes_on_the_results": {"notes": ["They are fitted to E = −Σ J e·e over pairs of unit vectors, so a positive J favours parallel spins. There are 3 couplings, out to 7.5 Å, which take in those of longer bonds. The fit misses the energies by 0.01 meV per spin, where those energies span 7.6 meV per spin.", "All of one atom's couplings add up to: Co +7.63 meV. In such a sum each counts as positive where it favours this order. In the model, parallel spins lie 7.6 meV per spin above this order, with the structure held.", "In the model this order is stable against every small turn, so no spiral, canting or other order lies lower."]}, "run_times": {"this_property": ["r²SCAN+U single point, 2 runs (18 atoms, 3×3×3 k-mesh, spin-polarised): 23 to 24 s each on 4 vCPUs (Intel Xeon).", "r²SCAN+U single point, 8 runs (36 atoms, spin-polarised): from 13 s (3×3×3 k-mesh) to 42 s (18 k-points) on 16 vCPUs, summing to 3.6 min.", "UppASD, classical Heisenberg Monte Carlo temperature scan with the model's ground state and spin waves (2 spins and 8 couplings per cell, supercells of some thousands of spins): 18 s on 16 vCPUs (AMD EPYC).", "Together these used 65 vCPU-minutes."]}}